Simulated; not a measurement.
{"compound": "Cr(C12H13)2", "formula": "C24H26Cr", "g_per_mol": 366.5, "ligands_with_charges_guessed_from_their_bond_lengths": {"C12H13": "Cc1c(C)[c-](C)c2ccccc12, bound by 5 C"}, "crystal": "The start is a measured structure (at 173 K, Meredith et al., 2008, doi:10.1021/om800473z; COD 4071920). As it's used here, it's in P-1 and is made of molecules, with 1 C24H26Cr in a primitive cell.", "method": "Plane-wave PAW DFT in VASP 6.6.1, at 520 eV, without spin–orbit coupling. rev-vdW-DF2 relaxed the crystal, with its cell and in its starting symmetry unless a mode at Γ proved clearly unstable, and the free molecule. r²SCAN-D4, r²SCAN+rVV10 and, in all but the dearest crystals, PBE0-D4 are single points on those structures. The compound is taken to stay this crystal and to evaporate whole: melting, other crystal forms, the loss of a ligand and decomposition weren't calculated, so a value doesn't show that it can be sublimed. Each molecule is in a cube that keeps it over 9 Å from its images, with a dipole correction. The crystal's k-mesh is 2×2×2 for its energies, in a primitive cell of 7.3×8.4×8.6 Å. PBE0's exact exchange is cut off at 7 Å in both phases. No larger or smaller molecule was tried in the vapour. Every method shares rev-vdW-DF2's harmonic vibrations. The crystal has no thermal expansion or disorder, which overstates the entropy of sublimation and the pressure. The gas is ideal, with one conformer and any mirror image. Above its melting point the real pressure is the liquid's, which is lower. The vibrations come from finite differences, of 0.007 Å in the gas and 0.007 Å in the crystal, in a cell of 204 atoms at one k-point, with Phonopy and no dipole–dipole correction. Imaginary modes count as real, and none as under 8 cm⁻¹. By our own approximation, each group that can turn has a weak further spring, so that its entropy tends to a free rotor's and doesn't grow without limit.", "known_errors": ["In a check against measurements, rev-vdW-DF2 met our marks for enthalpies and temperatures, but missed our mark for changes between like compounds. They're mostly halides, carbonyls, cyclopentadienyls and β-diketonates, with no amide or alkoxide. Some vibrations, single points and gases' shapes were redone after its first scores.", "On 69 measured crystals the enthalpy's mean error was 13% in rev-vdW-DF2, 13% in r²SCAN-D4, 19% in r²SCAN+rVV10 and 11% in PBE0-D4, with biases of +8%, +3%, +17% and +3%. Part of that is the measurements', as two of one compound differ by 13% on average, in the 39 that have several. In rev-vdW-DF2 the change between 92 like pairs was off by 14 kJ/mol (81% of its mean size), with the right sign in 40 of the 53 changes of 10 kJ/mol or more.", "On 29, the kelvins at which a measured pressure is reached were off by 8%, 12%, 8% and 12%, in that order of methods, and the pressures by a mean 1.0, 1.6, 1.0 and 1.7 powers of ten. For the 16 metal-organics, hypothetical packings included, log10 of the calculated pressure over the measured one averaged +1.2, +1.9, +0.1 and +2.4, and 9 M(acac)3's entropies of sublimation were 12 to 20% too high, which r²SCAN+rVV10's high enthalpies offset.", "Hypothetical packings were off by 24% in 25 enthalpies and 15% in 6 temperatures, in rev-vdW-DF2. The worst temperature, ZrBr4's, was off by -44%.", "A second DFT program, our DFT code, repeated 44 early crystals' static energies on the same structures. It differed by a mean 1.5% in r²SCAN+rVV10, but was always lower in rev-vdW-DF2: by 4 to 7% for compounds with carbon, and by up to 18% for halides.", "In small crystals, 680 eV (six tested) or finer grids (five) moved the static energies by 0.6% at most. Another 3 Å on the least vacuum and the mesh's least repeat (eleven) moved them by up to 0.3%, or 2% in SbI3. A larger cell for the vibrations moved six crystals' entropies by up to 1.6%, and their lowest optical modes by up to 7%, but in 39 whose first cell had forces of over 0.04 eV/Å it moved the entropy by up to 6%, and in 17 of those a low mode by 10 to 58%. ", "For a random 30 early molecules of over 35 atoms, a longer search of the gas's shapes, from another seed, gained at most 0.6 kJ/mol (0.3% of the static energy). "], "spin": {"net_unpaired_electrons": "4", "about": "The lowest that was found in r²SCAN, for the molecule in its starting shape. It's held in both phases, with the crystal's molecules parallel.", "others_in_kJ_per_mol_above_it": {"2": 20, "0": 120}}, "sublimation": [{"change": "Cr(C12H13)2, crystal → Cr(C12H13)2, gas", "static_energy_kJ_per_mol": {"rev-vdW-DF2": 129.8, "r²SCAN-D4": 117.3, "r²SCAN+rVV10": 134.0, "PBE0-D4": 112.9, "range": "21.1 kJ/mol, 17% of their mean size"}, "enthalpy_at_298_K_kJ_per_mol": {"rev-vdW-DF2": 126.1, "r²SCAN-D4": 113.6, "r²SCAN+rVV10": 130.4, "PBE0-D4": 109.3, "range": "21.1 kJ/mol, 18% of their mean size"}, "entropy_at_298_K_and_1_bar_J_per_mol_K": 243, "zero_point_change_kJ_per_mol": -3.1}], "vapour_pressure_over_the_crystal": {"°C": [25, 100, 150, 200], "log10_Pa": {"rev-vdW-DF2": [0.0], "r²SCAN-D4": [-2.2, 1.8, 3.6, 5.1], "r²SCAN+rVV10": [-5.1, -0.6, 1.6, 3.2], "PBE0-D4": [-1.4, 2.4, 4.2, 5.6]}, "K_at_which_it_is_133_Pa_(1_Torr)": {"rev-vdW-DF2": 424, "r²SCAN-D4": 381, "r²SCAN+rVV10": 438, "PBE0-D4": 366, "range": "72 K, 18% of their mean size"}}, "parts_of_the_first_static_energy_kJ_per_mol": {"parting_the_rigid_molecules_in_rev-vdW-DF2": 133.7, "their_relaxing_in_the_gas_in_rev-vdW-DF2": -3.9, "the_D4_term_of_r²SCAN-D4": 83.0, "the_D4_term_of_PBE0-D4": 134.5}, "in_rev-vdW-DF2": {"mean_bonds_Å": {"measured": {"Cr–C": 2.239}, "relaxed_crystal": {"Cr–C": 2.263}, "gas": {"Cr–C": 2.271}}, "crystal": {"density_g_per_cm3": 1.294, "short_contacts_between_molecules_Å": {"C···H": 2.71, "H···H": 2.21, "C···C": 3.46}, "lowest_optical_modes_at_Γ_cm-1": "32 39 43 50 51 66 86 90 95 112 121 126", "space_group": "P-1", "hall_symbol": "-P 1", "cell_Å_and_degrees": [7.292, 8.429, 8.612, 70.878, 75.164, 72.73], "fractional_sites": "Cr 0.5000 0.5000 0.5000; C 0.2471 0.2030 0.9211; C 0.3037 0.0894 0.8191; C 0.2019 0.3817 0.8526; C 0.3179 0.1518 0.6461; C 0.1218 0.7841 0.6279; C 0.3383 0.3712 0.2493; C 0.2088 0.7629 0.2479; C 0.2133 0.4487 0.6779; C 0.2734 0.3319 0.5727; C 0.1874 0.6237 0.5700; C 0.2857 0.4361 0.4009; C 0.2216 0.6139 0.4017; H 0.2381 0.1494 0.0561; H 0.3353 0.9502 0.8774; H 0.1601 0.4692 0.9321; H 0.3616 0.0626 0.5682; H 0.1860 0.8894 0.5387; H 0.1625 0.7609 0.7497; H 0.9616 0.8324 0.6428; H 0.2065 0.3858 0.2003; H 0.4139 0.2335 0.2771; H 0.4344 0.4432 0.1472; H 0.0810 0.7780 0.1937; H 0.3400 0.7445 0.1514; H 0.1951 0.8850 0.2754"}, "gas": {"Cr(C12H13)2": {"search": "The learned potential OrbMol-v2 relaxed 24 shaken starts, with any groups turned, and no other isomer tried. DFT relaxed the shape that it has in the crystal's start, and the potential's lowest. They ended within 0.3 kJ/mol. One ring was then turned halfway to its next atom and it was relaxed again, which gained under 0.3 kJ/mol, if anything.", "ligand_atoms_at_bonding_distance": "Cr has 10 C", "dipole_D": 0.0, "symmetry_within_0.3_Å": {"symmetry_number": 2}, "lowest_modes_cm-1": "2 18 35 50 83 84 90 94 100 105 110 112", "structure_Å": "Cr 0.000 0.000 0.000; C -2.075 2.652 2.291; C -2.597 2.967 1.020; C 2.075 -2.652 -2.291; C 2.597 -2.967 -1.020; C -0.785 2.143 2.437; C -1.843 2.781 -0.137; C 0.785 -2.143 -2.437; C 1.843 -2.781 0.137; C 2.264 0.995 2.192; C 0.343 2.153 -2.484; C -2.264 -0.995 -2.192; C -0.343 -2.153 2.484; C 2.940 1.096 -0.937; C -2.940 -1.096 0.937; C 0.006 1.953 1.285; C -0.531 2.276 -0.021; C -0.006 -1.953 -1.285; C 0.531 -2.276 0.021; C 1.334 1.406 1.093; C 0.470 1.927 -1.009; C -1.334 -1.406 -1.093; C -0.470 -1.927 1.009; C 1.636 1.479 -0.306; C -1.636 -1.479 0.306; H -2.690 2.822 3.177; H -3.607 3.375 0.945; H 2.690 -2.822 -3.177; H 3.607 -3.375 -0.945; H -0.390 1.904 3.428; H -2.258 3.030 -1.117; H 0.390 -1.904 -3.428; H 2.258 -3.030 1.117; H 2.989 0.238 1.854; H 1.710 0.569 3.044; H 2.840 1.856 2.577; H 0.646 3.179 -2.762; H -0.698 2.021 -2.818; H 0.969 1.456 -3.060; H -2.989 -0.238 -1.854; H -1.710 -0.569 -3.044; H -2.840 -1.856 -2.577; H -0.646 -3.179 2.762; H 0.698 -2.021 2.818; H -0.969 -1.456 3.060; H 3.616 1.967 -0.998; H 2.800 0.712 -1.958; H 3.457 0.315 -0.359; H -3.616 -1.967 0.998; H -2.800 -0.712 1.958; H -3.457 -0.315 0.359"}}}, "doubts": ["Some of these results are doubtful; see the notes after them."], "notes_on_the_results": {"doubts": ["Free Cr(C12H13)2 has 1 mode under 15 cm⁻¹ in size. Unless it's only a group's turning, such a mode swings too far in the harmonic model, and each may overstate the pressure two to four times."]}, "run_times": ["r²SCAN single point on a molecule, to choose its spin, in VASP, 3 runs (51 atoms): 105 to 238 s each on 16 vCPUs (Intel Xeon).", "rev-vdW-DF2 relaxation of a crystal and its cell in VASP (51 atoms): 1,274 s on 16 vCPUs (AMD EPYC).", "rev-vdW-DF2 force constants of a crystal by finite differences in VASP, 6 runs (204 atoms): 3,021 to 3,658 s each on 32 vCPUs (AMD EPYC).", "phonons and free energies from the force constants, in Phonopy (51 atoms): 3 s on 4 vCPUs (Intel Xeon).", "single points on a crystal, up to r²SCAN+rVV10, in VASP (51 atoms): 559 s on 16 vCPUs (AMD EPYC).", "single points on a crystal, up to PBE0, in VASP (51 atoms): 2,362 s on 16 vCPUs (AMD EPYC).", "rev-vdW-DF2 single point on a molecule in its crystal's shape, in VASP (51 atoms): 2,404 s on 16 vCPUs (AMD EPYC).", "a search of a molecule's shapes, with the learned potential OrbMol-v2 (51 atoms): 268 s on 8 vCPUs (AMD EPYC).", "rev-vdW-DF2 relaxation of a molecule in VASP, 3 runs (51 atoms): 3,339 to 6,084 s each on 16 vCPUs (AMD EPYC).", "rev-vdW-DF2 force constants of a molecule by finite differences in VASP, 3 runs (51 atoms): 6,418 to 22,572 s each on 16 vCPUs (AMD EPYC).", "single points on a molecule, up to r²SCAN+rVV10, in VASP (51 atoms): 4,325 s on 16 vCPUs (AMD EPYC).", "single points on a molecule, up to PBE0, in VASP (51 atoms): 4,267 s on 16 vCPUs (AMD EPYC)."]}